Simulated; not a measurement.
{"material": "amorphous La₁O₁.₂₉N₀.₁₄ on monolayer MoS₂", "family": "amorphous insulators on monolayer channels", "design": {"channel": "MoS2", "host": "La", "guest": null, "share": 0.2, "nitrogen": 0.1}, "what": "band alignment of amorphous La₁O₁.₂₉N₀.₁₄ and monolayer MoS₂, as the mean of 16 stacks", "method": "A stack is periodic, with one perfect trigonal prismatic sheet of 12 formula units between the two faces of a film of the insulator. The film was melted and quenched alone by the learned potential PET-MAD, with every mass set to 25 u, and four hydrogens on each face, which extra anions balance (two H₂O in an oxide). Restraints kept it within 21 Å, the anions apart, and each hydrogen on an anion near its face. That potential, with D3's dispersion, laid the sheet on the film and set the stack's height. Then r²SCAN+rVV10 relaxed its atoms for up to about eight steps at Γ, and r²SCAN at one other k-point lined up the sheet and the film's middle by the potentials at their atoms. The insulator's edges are medians over 6 cells of the glass alone, which PET-MAD quenched and r²SCAN relaxed. They are from PBE0 with 1/ε∞ of exact exchange, in one snapshot of PET-MAD's zero-point and 300 K vibrations. The sheet is cut from the 2H crystal, as r²SCAN+rVV10 relaxes that. Its edges are the free sheet's in HSE06, each moved as spin–orbit coupling moves r²SCAN's. The code is our DFT code, but for the crystal, the spin–orbit shifts and the glass's ε∞, which are VASP's. The optical permittivity is from r²SCAN in VASP.", "check_against_measurements": {"summary": "This method failed its check, against 20 barriers for holes by photoemission on MoS₂ and WS₂ of one or more layers. A change of insulator was 1.31 eV off (root mean square), where 0.5 was allowed and predicting no change gives 1.28. The values were 1.0 eV off, and the worst, one each of TiO₂ and ZnO, 2.5 eV. Three changes of channel on silica were 0.95 eV off, against 0.57. Six conduction edges by internal photoemission were from 0.4 eV too low to 1.4 eV too high. These figures are from before hydrogen was tethered to the anions in the melt. The channel's gap, which the barrier for electrons subtracts, is unchecked, as are the density, the permittivity and the bonds.", "properties": {}}, "caveats": ["The barriers rest on the dipoles of the film's faces, which the potential and the assumed amount of hydrogen set, and the standard errors leave that out. The potential feels no long-range field, and nothing keeps a film unpolarised. So a stack's barriers are for the film's middle, between faces whose own can differ by 2 eV. An insulator that is grown on a sheet may meet it quite differently, and its screening of the sheet's gap isn't included.", "A stack has a gap if r²SCAN gives it over 0.3 eV at its one k-point. The others are averaged in, and the mean is unsound if they are the majority.", "By our own rule, a cell is partly crystallised if its cations' strongest Bragg peak is over half a perfect crystal's. Glassy ones have 0.15 to 0.4 of it, and some lie between.", "The hybrid's gaps of these glasses can miss those of real films by about 2 eV either way. Silica's is 9.9 eV against a measured 8.9 (Afanas'ev and Stesmans, 2000).", "The quick quench leaves defects in some films, such as molecules of water, or silicon with under four anions."], "percent_of_stacks_with_a_gap": 0.0, "channel_gap_ev": 2.088, "values": {"electron_barrier_ev": null, "hole_barrier_ev": null, "insulator_gap_ev": 3.918, "density_g_cm3": 6.147, "optical_permittivity": 4.568}, "standard_errors_of_sampling": {"electron_barrier_ev": 0.161, "hole_barrier_ev": 0.1, "insulator_gap_ev": 0.119, "density_g_cm3": 0.125, "optical_permittivity": 0.082}, "standard_deviation_between_stacks_ev": 0.346, "with_the_glass_edges_from": {"r2scan": {"electron_barrier_ev": null, "hole_barrier_ev": null}, "hse06": {"electron_barrier_ev": null, "hole_barrier_ev": null}, "dielectric_dependent_pbe0_at_rest": {"electron_barrier_ev": null, "hole_barrier_ev": null}}, "partly_crystallised_but_counted_with_the_rest": {"stacks": "7 of 16", "cells_of_the_glass": "3 of 6"}, "estimate_for_four_sheets": {"how": "No such stack was calculated. Four free sheets' edges are placed by the potentials at their outermost sheet's atoms, in the monolayer's line-up. They are from a 6×6 k-mesh, which can widen the gap by about 0.1 eV.", "electron_barrier_ev": null, "hole_barrier_ev": null, "channel_gap_ev": 1.541}, "definitions": "The barrier for holes is the channel's valence edge less the insulator's, and that for electrons is the insulator's conduction edge less the channel's. By our own rule, the glass's valence edge passes over one filled level for every 20 anions, which in oxides usually puts it 0.2 to 0.7 eV under the highest, and with nitrogen can put it further. Its conduction edge passes over up to as many empty levels that are spread over fewer than ten atoms.", "notes_on_the_results": {"why_null": "Most of this design's stacks have no gap, so charge can cross their interfaces and pin the line-up. The mean barriers are left null, as are those of each stack with no gap."}, "run_times": ["r²SCAN and HSE06 on the channel in our DFT code, 2 runs (3 to 12 atoms): 8 to 30 s each on 16 vCPUs (AMD EPYC, Intel Xeon).", "melt, quench and vibrations of the glass with PET-MAD, 6 runs (90 atoms): 1,530 to 3,086 s each on 4 vCPUs (AMD EPYC).", "r²SCAN relaxation of the glass in our DFT code, 6 runs (90 atoms): 169 to 448 s each on 16 vCPUs (AMD EPYC, Intel Xeon).", "levels of the glass in our DFT code, once with HSE06 and twice with dielectric-dependent PBE0, 6 runs (90 atoms): 265 to 980 s each on 16 vCPUs (AMD EPYC, Intel Xeon).", "melt and quench of the film with PET-MAD, 16 runs (109 atoms): 1,573 to 3,059 s each on 4 vCPUs (AMD EPYC).", "relaxation of the sheet on the film with PET-MAD and D3, 16 runs (145 atoms): 234 to 602 s each on 4 vCPUs (AMD EPYC).", "r²SCAN+rVV10 relaxation of the stack in our DFT code, 16 runs (145 atoms): 86 to 331 s each on 16 vCPUs (AMD EPYC, Intel Xeon)."]}